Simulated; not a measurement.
{"formula": "CaNiCu2", "space_group": "R3m", "property": "electric field gradients and quadrupole couplings", "method": {"name": "r²SCAN", "program": "our DFT code", "known_error": "In our tests on 74 crystals, 83 quadrupole couplings of various elements lay typically 10% from the measured ones, and within 25% four times in five, though small ones can be far off."}, "notes": ["The gradients are for atoms at rest. Vzz is the tensor's principal value of largest size. A coupling is the size of eQVzz/h, for the isotope's tabulated quadrupole moment Q (Stone, IAEA, INDC(NDS)-0833, 2021). A site's number counts its element's sites in the structure's order.", "The gradient at Ni is less sure than the known error says. In our repeats of gradients over 0.3 × 10²¹ V/m² that passed our other checks, our DFT code's and VASP's sizes differed by over a quarter at 17 of 48 sites of Ni and 12 of 44 of Ir, against 4% of all others."], "caution": "Some of these results are doubtful; see the notes after them.", "structure": {"cell": {"a": 4.088, "c": 14.466}, "sites": [["Ca", "3a", 0, 0, 0], ["Ni", "3a", 0, 0, 0.1888], ["Cu", "3a", 0, 0, 0.5047], ["Cu", "3a", 0, 0, 0.8091]], "relaxed_in": "r²SCAN", "starting_structure": "a calculated one from the Alexandria database"}, "values": {"sites": {"Ca": {"Vzz_1e21_V_per_m2": -3.76, "asymmetry": 0.0, "isotope": "43Ca", "quadrupole_coupling_size_MHz": 3.71, "highest_NQR_line_MHz": 0.796}, "Ni": {"Vzz_1e21_V_per_m2": 2.97, "asymmetry": 0.0, "isotope": "61Ni", "quadrupole_coupling_size_MHz": 11.6, "highest_NQR_line_MHz": 5.81}, "Cu1": {"Vzz_1e21_V_per_m2": 3.76, "asymmetry": 0.0, "Vzz_axis": "along c", "isotope": "63Cu", "quadrupole_coupling_size_MHz": 20.0, "highest_NQR_line_MHz": 10.0}, "Cu2": {"Vzz_1e21_V_per_m2": 6.36, "asymmetry": 0.0, "Vzz_axis": "along c", "isotope": "63Cu", "quadrupole_coupling_size_MHz": 33.8, "highest_NQR_line_MHz": 16.9}}}, "ground_state": {"method": "r²SCAN", "program": "our DFT code", "energy_above_hull_meV_per_atom": 54, "magnetic_order": "none"}, "notes_on_the_results": {"notes": ["By Löwdin's projections, Cu1's d orbitals hold 9.76 electrons, and dxy + dx²−y² − (dxz + dyz)/2 − dz² is −0.06, with z along the axis of Vzz; Cu2's d orbitals hold 9.77 electrons, and dxy + dx²−y² − (dxz + dyz)/2 − dz² is −0.04, with z along the axis of Vzz. These counts move charge from anions to cations, so they compare only between sites with like neighbours, and to about 0.03 electron. A positive imbalance makes Vzz more positive, but uneven p orbitals, which aren't counted, often outweigh it.", "At Ca and Ni, a coarser mesh of k-points may change the gradient by up to a quarter, or by 0.04 × 10²¹ V/m² where it is small.", "The remaining notes are on the crystal's structure and ground state.", "Another structure of this formula, one from OQMD in space group R-3m, lies 37 meV per atom below the crystal."]}, "run_times": {"this_property": ["Our DFT code, r²SCAN single point with electric field gradients (4 atoms, 15,680 k-points): 64 s on 16 vCPUs (Intel Xeon).", "Our DFT code, r²SCAN single point with electric field gradients (4 atoms, 5,600 k-points): 69 s on 4 vCPUs (Intel Xeon).", "Our DFT code, r²SCAN single point (4 atoms, 3,584 k-points): 1.7 min on 4 vCPUs (Intel Xeon).", "Together these used 28 vCPU-minutes."]}}